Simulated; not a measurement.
{"formula": "V3F10", "space_group": "Pmma", "property": "relaxed structure and formation energy", "method": {"name": "r²SCAN+U (U = 1 eV on V)", "program": "dft", "known_error": "On oxides and halides with a U in our tests, it missed measured formation enthalpies by 0.03 eV per atom and volumes by 1% on average. Its competing phases and elements may have used any of our builds. Put on one zero, their energies agreed within 0.13 meV per atom in nine of ten, but about one magnetic run in fifty ended in another state."}, "notes": ["A learned potential took the relaxation's first steps, and DFT finished it. No distortion of lower symmetry was looked for, except any that an order of spins or orbitals brings, so the crystal may be unstable against one.", "The hull is built from a list of measured and predicted phases of these elements, in the same method. Most of those were relaxed by a learned potential and then loosely by DFT, which in a few left the potential's cell as it was.", "The energies of the metals with a U, and of O₂, F₂ and Cl₂, each have a shift that is fitted to measured formation enthalpies.", "In our tests on fluorides of Cr and Co, the method favoured the metal's higher valence by about 0.2 eV per metal atom, which bears on the energy above the hull.", "The states at the Fermi level are averaged over about 0.1 eV.", "A label such as V1 counts that element's sites, in the structure's order.", "The formation energy is relative to V's fitted energy and F₂'s fitted energy.", "r²SCAN+U can choose the wrong magnetic order, or give one to a crystal that really has none."], "caution": "Some of these results are doubtful; see the notes after them.", "values": {"formation_energy_eV_per_atom": -3.058, "energy_above_hull_meV_per_atom": 55, "band_gap_eV": 0.0, "states_at_fermi_level_per_eV_per_atom": 0.26, "unenhanced_sommerfeld_coefficient_mJ_per_K2_per_mol_of_atoms": 0.61, "density_g_per_cm3": 3.39, "volume_Å3_per_atom": 12.9, "magnetic_order": "ferromagnetic", "kind_of_order_is_decided_in_this_method": false, "net_moment_μB_per_formula_unit": 5.0, "dimensions_of_bonding": 3, "is_polar": false, "nearest_neighbours_Å": {"V–F": 1.88}, "neighbours": {"V1": "6 F (4 at 1.88 and 2 at 1.94 Å) [VF₆ octahedron]", "V2": "7 F at 1.93 to 2.03 Å [VF₇ pentagonal bipyramid]", "F1": "2 V at 1.94 Å (180° apart)", "F2, F4 and F5": "2 V at 1.88 to 2.03 Å (143 to 151° apart)", "F3": "2 V at 1.95 Å (111° apart)"}, "shortest_distances_of_other_pairs_Å": {"V–V": 3.21}, "lowest_mixture_of_other_formulas": [{"formula": "VF3", "space_group": "R-3c", "share_of_atoms": 0.615, "formation_energy_eV_per_atom": -3.192}, {"formula": "VF4", "space_group": "P2_1/c", "share_of_atoms": 0.385, "formation_energy_eV_per_atom": -2.985}], "energy_above_that_mixture_meV_per_atom": 55}, "structure": {"cell": {"a": 7.481, "b": 7.089, "c": 6.324}, "sites": [["V", "2a", 0, 0, 0], ["V", "4h", 0, 0.2736, 0.5], ["F", "2c", 0, 0, 0.5], ["F", "2e", 0.25, 0, 0.0798], ["F", "4j", 0.0504, 0.5, 0.6656], ["F", "4k", 0.25, 0.2709, 0.4226], ["F", "8l", 0.0508, 0.1904, 0.8016]], "relaxed_in": "r²SCAN+U (U = 1 eV on V)", "before_relaxation": {"source": "a calculated one from the Materials Project", "space_group": "P222_1", "cell": {"a": 6.431, "b": 7.312, "c": 7.701}, "sites": [["V", "2c", 0, 0.2724, 0.25], ["V", "2c", 0, 0.7265, 0.25], ["V", "2d", 0.5, 0.9981, 0.25], ["F", "2a", 0.4325, 0, 0], ["F", "2c", 0, 0.0122, 0.25], ["F", "4e", 0.0696, 0.2711, 0.009], ["F", "4e", 0.1634, 0.4911, 0.2958], ["F", "4e", 0.2948, 0.1993, 0.7115], ["F", "4e", 0.2961, 0.1935, 0.2975]]}}, "notes_on_the_results": {"notes": ["The crystal's relaxation began in space group P222_1 with 26 atoms in the primitive cell, and ended within 0.03 Å of the higher symmetry of space group Pmma.", "Through its 6 F, V1 shares corners with 6 V (V–F–V 143 to 150°). Through its 7 F, V2 shares an edge with 1 V, and corners with 5 V.", "No other structure of this formula was found to lie lower.", "The magnetic order is undecided, since the lowest states are too close to rank with confidence.", "Occupations of the d shells' natural orbitals, out of 1 for each spin, with U = 1 eV on V: V2, majority 0.98, 0.77, 0.21, 0.20, 0.18 and minority 0.18, 0.16, 0.14, 0.09, 0.07; V1, majority 0.98, 0.67, 0.25, 0.21, 0.16 and minority 0.22, 0.19, 0.12, 0.09, 0.08.", "The electrons with a U may settle in several states, and this is the lowest that a search found in this cell.", "Its Fermi level lies about 0.4 eV below a gap of about 0.6 eV, with 2 holes between them for every 26 atoms.", "The crystal comes out as a metal with its U, which suits insulators: a U favours moments, and an order of charges or orbitals that would open a gap can be missed."]}, "run_times": {"relaxation_and_ground_state": ["The learned potential PET-OMat, first guess at the structure, which DFT may not use (26 atoms): 11 s on 4 vCPUs (AMD EPYC).", "r²SCAN+U single point, 5 runs (26 atoms): from 14 s (96 k-points, light settings) to 1.8 min (36 k-points, spin-polarised) on 4 vCPUs, summing to 4.2 min.", "r²SCAN+U single point, 35 runs (spin-polarised): from 26 s (26 atoms, 96 k-points, light settings) to 2.5 min (52 atoms, 128 k-points) on 16 vCPUs (AMD EPYC), summing to 32 min.", "r²SCAN+U search for the lowest filling of the orbitals, 2 runs (26 atoms, 8 k-points, spin-polarised, light settings): 34 s to 4.6 min each on 4 vCPUs (AMD EPYC).", "r²SCAN+U relaxation, 6 runs (spin-polarised): from 88 s (26 atoms, 256 k-points, 2 steps) to 6.1 min (52 atoms, 72 k-points, 14 steps) on 16 vCPUs (AMD EPYC), summing to 22 min.", "r²SCAN+U single point, 4 runs (spin-polarised, light settings): from 73 s (26 atoms, 96 k-points) to 1.9 min (52 atoms, 48 k-points) on 16 vCPUs (AMD EPYC), summing to 6.7 min.", "r²SCAN+U single point with band energies, 2 runs (26 atoms, 256 k-points, spin-polarised): 33 s (bands at 8 k-points) and 69 s (bands at 148 k-points) on 16 vCPUs (AMD EPYC).", "Together these used 17 vCPU-hours."]}}